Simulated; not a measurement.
{"reaction": "In(NEtMe)3 + NH3 → In(NH2)(NEtMe)2 + HNEtMe", "what": "Exchange of NEtMe in tris(ethylmethylamido)indium with NH3, in the gas", "ligands": {"NEtMe": "ethylmethylamido", "NH2": "amido"}, "about": "Each species is calculated as one uncharged molecule in vacuum, in its lowest form found, whatever its form in a real solid, liquid or vapour. Molecules are chosen to fill series, and some have never been made.", "series": ["Exchange of NEtMe in M(NEtMe)3 with NH3, in the gas", "Exchange of X in InX3 with NH3, in the gas", "Exchange of NEtMe in In(NEtMe)3 with a co-reactant, in the gas"], "method": {"program": "The DFT code, in Gaussian basis sets, with all electrons and scalar relativity (X2C).", "structures": "Shapes, conformers and spins were searched with the learned potential OrbMol-v2. The lowest few of each spin were then relaxed in PBE0-D3(BJ), which also gave the harmonic vibrations. That used x2c-TZVPPall on C and H, and the energies' basis on other atoms.", "energies": "Single points on those structures, each with a search for lower electronic states, in x2c-TZVPPall (quadruple zeta from K on) with added diffuse functions, and with no counterpoise correction. Open shells are unrestricted, and so is a singlet where that lowers it. Each species has the spin that is lowest in ωB97M-V, which is the main method. ωB97M(2) is a double hybrid.", "CCSD(T)": "On restricted Hartree–Fock orbitals, in x2c-TZVPPall, plus MP2's change on going to x2c-QZVPPall with added diffuse functions. Hf to Hg instead have cc-pwCVTZ-PP and cc-pwCVQZ-PP, with core potentials. The valence is correlated, with any shells just under it, and the rest is frozen. It isn't extrapolated to a complete basis.", "thermal_terms": "An ideal gas at 1 bar, of rigid rotors with PBE0-D3(BJ)'s unscaled harmonic vibrations. The entropy of modes under about 100 cm⁻¹ is damped by Grimme's formula. Only one conformer counts, so entropies and free energies of floppy molecules are rough. All the methods share these terms, and the spin–orbit shift.", "charges_and_bond_orders": "Intrinsic charges and spin populations come from the DFT code's own form of intrinsic atomic orbitals, and bond orders are Wiberg–Mayer indices in similar orbitals.", "spin_orbit_coupling": "Its shift is that of self-consistent two-component PBE0, in a triple-zeta basis with spin–orbit core potentials on heavy atoms. A light degenerate radical has its first-order lowering instead, and a free F, Cl or Br atom has its hydride's shift plus that lowering (an atom's from the DFT code's built-in PBE atom)."}, "check_against_measurements": "This reaction counts as unchecked, as the check had too few cases like it. On 30 measured exchange enthalpies (nearly all the mean, per ligand, of replacing all of a centre's halides, methyls or hydrides with HF or water), ωB97M-V is off by a mean of 5 kJ/mol (11%), and passes the marks that were set beforehand.", "check_of_the_search": "Of 139 random reactions that were searched again, with 2.5 times the effort and other random starts, 0 of 263 species and 2 of 32 saddles came out over 4 kJ/mol lower. The largest fall in a barrier was 41 kJ/mol (13%). The reaction enthalpies moved by a mean of 0.1 kJ/mol (0.04%). That leaves out 1 whose repeat hadn't ended.", "products_less_reactants": {"enthalpy_at_298_K_kJ_per_mol": {"ωB97M-V": -1.6, "PBE0-D3(BJ)": -1.7, "r²SCAN-D4": -0.3, "ωB97M(2)": -1.5, "CCSD(T)": -0.8}, "agreement": "The 5 values leave its sign open, as at least one is within 4 kJ/mol of zero. They span 1 kJ/mol.", "its_parts_kJ_per_mol": {"ωB97M-V electronic energy": -4.1, "spin–orbit shift": 0.0, "PBE0-D3(BJ) zero-point energy": 5.6, "heating to 298 K": -3.2}, "PBE0-D3(BJ)_entropy_at_298_K_J_per_mol_K": 46, "ωB97M-V_Gibbs_energy_at_1_bar_kJ_per_mol": {"298 K": -15, "500 K": -25, "700 K": -36}, "D3(BJ)_dispersion's_part_of_PBE0's_value_kJ_per_mol": 14.3}, "barrier": {"path": "One step, in the reactant's spin, in which one molecule of the co-reactant binds to the centre, and passes a hydrogen to the leaving ligand's donor atom. No other mechanism was searched, and one may be faster. Any complex of the two reactants isn't calculated here. Where a Lewis acid meets a base such as NH3 or H2O, the barrier from their complex can be higher by 100 kJ/mol or more.", "search": "It's the lowest found in 48 tries with the learned potential OrbMol-v2, refined in PBE0-D3(BJ). Only the potential's own saddle, which lies close by, was followed downhill to both sides.", "check_against_measurements": "This kind of step is unchecked, as the check had no such case. A check on 9 measured activation energies (of β-hydride elimination from alkyls of B, Al and Ga, and of the decay of SiH4, Si2H6 and GeH4) missed its marks, as only 5 gave a saddle in PBE0. With ωB97M-V added for such saddles, 9 of the same cases give one, and ωB97M-V is off by a mean of 10 kJ/mol (6.3%), and most on Si2H6, whose saddle lies under its products. Its changes between like molecules are 83% off, and too few are clear for a verdict.", "notes": ["The saddle lies below the separate reactants, which first bind to each other.", "In enthalpy the saddle lies below the separate products, so parting those takes more than this barrier."], "from_the_separate_reactants_to_the_saddle_without_tunnelling": {"enthalpy_at_298_K_kJ_per_mol": {"ωB97M-V": -29.9, "PBE0-D3(BJ)": -38.5, "r²SCAN-D4": -42.9, "ωB97M(2)": -28.8, "CCSD(T)": -30.2}, "agreement": "The 5 values agree on its sign. They span 14 kJ/mol, or 47% of ωB97M-V's.", "its_parts_kJ_per_mol": {"ωB97M-V electronic energy": -22.9, "spin–orbit shift": 0.1, "PBE0-D3(BJ) zero-point energy": -1.9, "heating to 298 K": -5.3}, "PBE0-D3(BJ)_entropy_at_298_K_J_per_mol_K": -162, "ωB97M-V_Gibbs_energy_at_1_bar_kJ_per_mol": {"298 K": 18, "500 K": 52, "700 K": 84}, "D3(BJ)_dispersion's_part_of_PBE0's_value_kJ_per_mol": -15.5}, "saddle_in_PBE0-D3(BJ)": {"imaginary_wavenumber_cm⁻¹": 1248, "breaking": [{"bond": "N–H", "length_Å": 1.262, "order": 0.48}, {"bond": "In–N", "length_Å": 2.222, "order": 0.51}], "forming": [{"bond": "N–H", "length_Å": 1.354, "order": 0.38}, {"bond": "In–N", "length_Å": 2.218, "order": 0.51}], "moving_hydrogen's_intrinsic_charge_e": 0.3, "centre's_intrinsic_charge_e": 1.02, "atoms_Å": "In 0.000 0.000 0.000; C 0.404 3.602 0.332; C 1.613 2.682 0.304; N 1.416 1.409 0.973; C 1.484 1.503 2.415; H 0.095 3.828 1.355; H 0.620 4.549 -0.166; H -0.441 3.137 -0.184; H 2.476 3.198 0.750; H 1.879 2.481 -0.740; H 0.688 2.119 2.850; H 1.399 0.507 2.857; H 2.441 1.935 2.737; C -1.011 -3.047 -0.098; C -1.711 -2.284 1.006; N -0.976 -1.118 1.429; C -1.679 -0.411 2.469; H -1.561 -3.952 -0.358; H -0.933 -2.446 -1.012; H -0.003 -3.335 0.208; H -1.843 -2.950 1.874; H -2.735 -2.030 0.674; H -1.120 0.467 2.797; H -2.688 -0.072 2.172; H -1.815 -1.056 3.350; C -2.971 0.665 -1.074; C -1.945 1.152 -2.073; N -0.642 0.580 -1.866; C 0.309 1.067 -2.826; H -3.958 1.071 -1.301; H -2.721 0.979 -0.054; H -3.041 -0.424 -1.084; H -2.292 0.899 -3.088; H -1.913 2.258 -2.044; H 1.290 0.608 -2.681; H -0.007 0.824 -3.852; H 0.449 2.163 -2.793; N 2.098 -0.691 -0.202; H 2.137 0.393 0.442; H 2.572 -0.725 -1.093; H 2.360 -1.513 0.326"}}, "rates": {"method": "Transition-state theory for this one path, with no tunnelling or recrossing, for a free precursor molecule in 100 Pa of the co-reactant. It's capped where the step or its reverse would outrun the collisions of hard spheres 5 Å across. Where the two bind by over about 90 kJ/mol, most of the precursor can be held as their complex, and reacts more slowly than this. It's the forward rate alone, in the high-pressure limit, so a small molecule at a reactor's pressure can be far slower, and a surface far faster. The rates aren't checked against measurements, and an error of 10 kJ/mol changes one 8-fold at 300 °C. The methods share their entropies, whose error can be tenfold too, and isn't in the spread.", "200 °C": {"log10_of_the_rate_per_s": {"ωB97M-V": 4.8, "PBE0-D3(BJ)": 5.7, "r²SCAN-D4": 6.2, "ωB97M(2)": 4.7, "CCSD(T)": 4.8}, "spread_across_methods_in_powers_of_ten": 1.6, "in_ωB97M-V": {"set_by": "the saddle", "ΔH_kJ_per_mol": -29, "log10_of_the_prefactor_of_exp(−ΔH/RT)_per_s": 1.5}}, "300 °C": {"log10_of_the_rate_per_s": {"ωB97M-V": 4.3, "PBE0-D3(BJ)": 5.1, "r²SCAN-D4": 5.5, "ωB97M(2)": 4.2, "CCSD(T)": 4.3}, "spread_across_methods_in_powers_of_ten": 1.3, "in_ωB97M-V": {"set_by": "the saddle", "ΔH_kJ_per_mol": -29, "log10_of_the_prefactor_of_exp(−ΔH/RT)_per_s": 1.7}}, "400 °C": {"log10_of_the_rate_per_s": {"ωB97M-V": 3.9, "PBE0-D3(BJ)": 4.6, "r²SCAN-D4": 5.0, "ωB97M(2)": 3.9, "CCSD(T)": 4.0}, "spread_across_methods_in_powers_of_ten": 1.1, "in_ωB97M-V": {"set_by": "the saddle", "ΔH_kJ_per_mol": -28, "log10_of_the_prefactor_of_exp(−ΔH/RT)_per_s": 1.8}}}, "species": [{"species": "In(NEtMe)3", "name": "tris(ethylmethylamido)indium", "formula": "C9H24InN3", "spin": "singlet", "starts_relaxed": {"by the learned potential": 48, "by DFT, until clearly higher": 2}, "in_PBE0-D3(BJ)": {"bonds_to_the_centre": [{"ligand": "NEtMe", "count": 3, "distances_Å": {"In–N": 2.034}, "bond_order": 0.88, "relaxed_force_constant_N_per_m": 250, "ligand's_intrinsic_charge_e": -0.34}], "angles_degrees": {"N–In–N": [109, 120, 131]}, "centre's_charge_e": {"intrinsic": 1.01, "Bader": 1.6}, "dipole_moment_D": 0.89, "highest_filled_level_eV": -5.5, "orbital_gap_eV": 4.99, "zero_point_energy_kJ_per_mol": 863.5, "entropy_at_298_K_J_per_mol_K": 602, "strongest_harmonic_infrared_bands_[cm⁻¹,km/mol]": [[1066, 176], [1261, 176], [2914, 344], [2949, 400], [2975, 297]], "atoms_Å": "In 0.000 0.000 0.000; C 0.794 3.248 -0.077; C 1.846 2.401 0.607; N 1.346 1.120 1.035; C 2.205 0.473 1.995; H -0.036 3.447 0.605; H 1.212 4.205 -0.395; H 0.389 2.753 -0.964; H 2.208 2.942 1.494; H 2.727 2.302 -0.054; H 2.314 1.084 2.903; H 1.795 -0.494 2.295; H 3.221 0.292 1.608; C -0.879 -3.130 -0.538; C -1.464 -2.597 0.752; N -0.782 -1.423 1.226; C -1.134 -1.072 2.578; H -1.409 -4.024 -0.870; H -0.951 -2.395 -1.346; H 0.174 -3.386 -0.404; H -1.386 -3.379 1.524; H -2.549 -2.426 0.620; H -0.589 -0.184 2.904; H -2.209 -0.863 2.703; H -0.885 -1.887 3.273; C -2.780 -0.047 -1.779; C -1.544 -0.040 -2.653; N -0.376 0.428 -1.954; C 0.736 0.691 -2.831; H -3.652 -0.390 -2.337; H -2.987 0.957 -1.402; H -2.662 -0.715 -0.920; H -1.398 -1.045 -3.091; H -1.720 0.627 -3.510; H 1.589 1.087 -2.273; H 1.085 -0.201 -3.375; H 0.466 1.441 -3.589"}}, {"species": "NH3", "name": "ammonia", "formula": "H3N", "smiles": "N", "spin": "singlet"}, {"species": "In(NH2)(NEtMe)2", "name": "amidobis(ethylmethylamido)indium", "formula": "C6H18InN3", "spin": "singlet", "starts_relaxed": {"by the learned potential": 40, "by DFT, until clearly higher": 3}, "in_PBE0-D3(BJ)": {"bonds_to_the_centre": [{"ligand": "NH2", "count": 1, "distances_Å": {"In–N": 2.032}, "bond_order": 0.91, "relaxed_force_constant_N_per_m": 237, "ligand's_intrinsic_charge_e": -0.37}, {"ligand": "NEtMe", "count": 2, "distances_Å": {"In–N": 2.024}, "bond_order": 0.87, "relaxed_force_constant_N_per_m": 271, "ligand's_intrinsic_charge_e": -0.35}], "angles_degrees": {"N–In–N": [115, 120, 125]}, "centre's_charge_e": {"intrinsic": 1.05, "Bader": 1.6}, "dipole_moment_D": 0.89, "highest_filled_level_eV": -5.62, "orbital_gap_eV": 4.9, "zero_point_energy_kJ_per_mol": 641.9, "entropy_at_298_K_J_per_mol_K": 531, "strongest_harmonic_infrared_bands_[cm⁻¹,km/mol]": [[451, 120], [2935, 103], [2956, 252], [2965, 194], [2994, 90]], "atoms_Å": "In 0.000 0.000 0.000; N -1.963 -0.145 -0.504; H -2.309 0.577 -1.120; H -2.253 -1.037 -0.875; C 3.128 2.388 -0.516; C 2.022 2.266 0.526; N 0.732 1.887 0.006; C 0.066 2.937 -0.722; H 4.070 2.690 -0.051; H 2.881 3.132 -1.275; H 3.288 1.434 -1.024; H 2.328 1.545 1.289; H 1.925 3.230 1.050; H -0.948 2.638 -0.995; H -0.021 3.845 -0.108; H 0.576 3.225 -1.653; C -0.784 -3.057 0.759; C 0.670 -2.807 1.089; N 1.159 -1.535 0.624; C 2.567 -1.372 0.879; H -0.945 -3.046 -0.322; H -1.099 -4.033 1.131; H -1.436 -2.307 1.214; H 1.279 -3.610 0.643; H 0.811 -2.900 2.180; H 3.145 -2.190 0.424; H 2.944 -0.440 0.457; H 2.807 -1.372 1.954"}}, {"species": "HNEtMe", "name": "ethylmethylamine", "formula": "C3H9N", "smiles": "CCNC", "spin": "singlet"}], "run_times": ["search over shapes, conformers and spins, with the learned potential OrbMol-v2, 4 runs (4 to 37 atoms): 11 to 558 s each on 4 vCPUs (AMD EPYC).", "PBE0-D3(BJ) relaxations and vibrations, in the DFT code, 2 runs (28 to 37 atoms): 365 to 539 s each on 16 vCPUs (AMD EPYC).", "single points in four functionals, with PBE0's charges and bond orders, in the DFT code, 3 runs (28 to 41 atoms): 189 to 320 s each on 16 vCPUs (AMD EPYC, Intel Xeon).", "PBE0-D3(BJ) relaxations and vibrations, in the DFT code, 2 runs (4 to 13 atoms): 7 to 25 s each on 4 vCPUs (AMD EPYC).", "single points in four functionals, with PBE0's charges and bond orders, in the DFT code, 2 runs (4 to 13 atoms): 15 to 39 s each on 4 vCPUs (AMD EPYC).", "PBE0 single points without and with spin–orbit coupling, in the DFT code, 2 runs (37 to 41 atoms): 34 to 35 s each on 16 vCPUs (AMD EPYC).", "CCSD(T) in a triple-zeta basis, and MP2 in a quadruple-zeta one, in the DFT code, 3 runs (28 to 41 atoms): 40 to 136 s each on one H200.", "PBE0 single points without and with spin–orbit coupling, in the DFT code, 2 runs (4 to 13 atoms): 3 to 6 s each on 4 vCPUs (AMD EPYC).", "CCSD(T) in a triple-zeta basis, and MP2 in a quadruple-zeta one, in the DFT code (4 atoms): 3 s on 4 vCPUs (AMD EPYC).", "PBE0 single points without and with spin–orbit coupling, in the DFT code (28 atoms): 33 s on 8 vCPUs (Intel Xeon).", "CCSD(T) in a triple-zeta basis, and MP2 in a quadruple-zeta one, in the DFT code (13 atoms): 26 s on 8 vCPUs (AMD EPYC).", "search for the saddle point, with the learned potential OrbMol-v2 (41 atoms): 2,035 s on 4 vCPUs (AMD EPYC).", "PBE0-D3(BJ) saddle search and vibrations, in the DFT code (41 atoms): 481 s on 16 vCPUs (AMD EPYC)."]}